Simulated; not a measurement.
{"series": "Core levels after adsorption of the compounds MCl5 on bare CoSi₂(111), ending in a Si–Co–Si trilayer", "what_changes": "the central atom M", "about": "These values are gathered from the members' own records, and the series may have further members that aren't given here. A pair of members is compared in the methods that have both. The methods disagree on it if two put it in opposite orders, each by more than any stated margin, and it's otherwise too close to tell if one is within that margin. Signs are counted likewise. A percentage is null where the mean size is within the margin. Agreement between methods doesn't show that they're right.", "quantities": [{"quantity": "Cl 2p3/2 binding energy from the Fermi level, in eV", "methods_and_checks": ["Plane-wave PAW DFT in VASP 6.6.1, as the difference of total energies with and without a core hole, corrected on a surface for the hole's periodic images. Each functional takes the same structure, which r²SCAN+rVV10 in our DFT code relaxed, mostly from a learned potential's proposal. Each element's binding energies are tied to one measured line, so the functionals' agreement on their size shows little, and it's their changes between members that test them. The runs have a frozen core, and on our test molecules r²SCAN's 2p shifts of Al, Si, P and S were on average 6 to 7% larger than all-electron PySCF's, by up to 0.6 eV, and some metals' were off by as large a share or more. A small shift whose initial- and final-state parts nearly cancel can be off by a larger one. A member with unlike atoms of an element gives the sort that its note names. Unless the quantity names an element, that atom can be of another element from one member to the next, as the one that binds comes first. Outside metals each face has its own zero, its vacuum level, so a change of binding energy between faces includes that of their potentials, and spectra wouldn't show it as it stands. Members can differ in their site and coverage, and their own records have the known errors."], "members": [{"member": "MoCl5", "note": "2p3/2 of Cl in MoCl5, bonded to Mo, and to Si and Co of the surface; its sort is unchecked against measurements", "r²SCAN": 198.83, "RPBE": 198.81, "PBEsol": 198.87}, {"member": "TaCl5", "note": "2p3/2 of Cl in TaCl5, bonded to Ta, and to Si of the surface; its sort is unchecked against measurements", "r²SCAN": 198.94, "RPBE": 198.95, "PBEsol": 198.99}, {"member": "WCl5", "note": "2p3/2 of Cl in WCl5, bonded to W, and to Si of the surface; its sort is unchecked against measurements", "r²SCAN": 198.94, "RPBE": 198.98, "PBEsol": 199.02}], "agreement": {"margin": 0.1, "all methods": {"on_each_member's_sign": {"agree": 3, "disagree": 0}, "on_each_pair's_order": {"agree": 2, "disagree": 0, "too_close_to_tell": 1}}, "RPBE against r²SCAN": {"on_each_member's_sign": {"agree": 3, "disagree": 0}, "on_each_pair's_order": {"agree": 2, "disagree": 0, "too_close_to_tell": 1}, "mean_difference": 0.01, "mean_absolute_difference_as_percent_of_the_mean_size": 0.0, "mean_absolute_difference_in_changes_between_members_as_percent_of_their_mean_size": null}, "PBEsol against r²SCAN": {"on_each_member's_sign": {"agree": 3, "disagree": 0}, "on_each_pair's_order": {"agree": 2, "disagree": 0, "too_close_to_tell": 1}, "mean_difference": 0.0567, "mean_absolute_difference_as_percent_of_the_mean_size": 0.0, "mean_absolute_difference_in_changes_between_members_as_percent_of_their_mean_size": null}}}, {"quantity": "shift from the substrate's own line, of a surface atom that the species has changed, in eV", "methods_and_checks": ["Plane-wave PAW DFT in VASP 6.6.1, as the difference of total energies with and without a core hole, corrected on a surface for the hole's periodic images. Each functional takes the same structure, which r²SCAN+rVV10 in our DFT code relaxed, mostly from a learned potential's proposal. Each element's binding energies are tied to one measured line, so the functionals' agreement on their size shows little, and it's their changes between members that test them. The runs have a frozen core, and on our test molecules r²SCAN's 2p shifts of Al, Si, P and S were on average 6 to 7% larger than all-electron PySCF's, by up to 0.6 eV, and some metals' were off by as large a share or more. A small shift whose initial- and final-state parts nearly cancel can be off by a larger one. A member with unlike atoms of an element gives the sort that its note names. Unless the quantity names an element, that atom can be of another element from one member to the next, as the one that binds comes first. Outside metals each face has its own zero, its vacuum level, so a change of binding energy between faces includes that of their potentials, and spectra wouldn't show it as it stands. Members can differ in their site and coverage, and their own records have the known errors."], "members": [{"member": "MoCl5", "note": "2p3/2 of surface Si bonded to 3 Co and 2 Si, and to Cl of the species; its sort is unchecked against measurements", "r²SCAN": -0.24, "RPBE": -0.25, "PBEsol": -0.21}, {"member": "TaCl5", "note": "2p3/2 of surface Si bonded to 3 Co and 3 Si, and to Cl and Ta of the species; its sort is unchecked against measurements", "r²SCAN": 0.23, "RPBE": 0.19, "PBEsol": 0.19}, {"member": "WCl5", "note": "2p3/2 of surface Si bonded to 3 Co and 3 Si, and to Cl of the species; its sort is unchecked against measurements", "r²SCAN": 0.36, "RPBE": 0.31, "PBEsol": 0.31}], "agreement": {"margin": 0.1, "all methods": {"on_each_member's_sign": {"agree": 3, "disagree": 0}, "on_each_pair's_order": {"agree": 3, "disagree": 0}}, "RPBE against r²SCAN": {"on_each_member's_sign": {"agree": 3, "disagree": 0}, "on_each_pair's_order": {"agree": 3, "disagree": 0}, "mean_difference": -0.0333, "mean_absolute_difference_as_percent_of_the_mean_size": 12.0, "mean_absolute_difference_in_changes_between_members_as_percent_of_their_mean_size": 6.7}, "PBEsol against r²SCAN": {"on_each_member's_sign": {"agree": 3, "disagree": 0}, "on_each_pair's_order": {"agree": 3, "disagree": 0}, "mean_difference": -0.02, "mean_absolute_difference_as_percent_of_the_mean_size": 14.5, "mean_absolute_difference_in_changes_between_members_as_percent_of_their_mean_size": 13.3}}}]}